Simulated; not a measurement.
{"formula": "Cs2CaF4", "space_group": "I4/mmm", "property": "lattice thermal conductivity", "of": {"temperature_K": 300}, "method": {"name": "the phonons' Boltzmann equation with three-phonon, four-phonon and isotope scattering, and wave-like tunnelling between branches, on forces from r²SCAN", "program": "The DFT code, phono3py 4.13 and FourPhonon 1.3, with our own scripts for the force constants", "known_error": "In our tests near 300 K, some in PBEsol, crystals that were too anharmonic for this method or had imaginary modes came out at 0.3 to 4 times the measured value."}, "notes": ["The crystal is taken as perfectly ordered, and any mixing of its elements on one kind of site, as in a solid solution, would usually lower the conductivity, and greatly if their masses differ widely.", "An element's sites are numbered in the order in which the structure lists them.", "Wavevectors q are in the reciprocal axes of the conventional cell.", "The remaining notes are on the crystal's structure and ground state.", "The gap of a halide in r²SCAN is typically 25 to 35% too narrow, by our tests."], "caution": "Some of these results are doubtful; see the notes after them.", "values": {"conductivity_W_per_m_K": null}, "structure": {"cell": {"a": 4.491, "c": 14.869}, "sites": [["Cs", "4e", 0, 0, 0.3508], ["Ca", "2a", 0, 0, 0], ["F", "4c", 0, 0.5, 0], ["F", "4e", 0, 0, 0.1513]], "relaxed_in": "r²SCAN", "starting_structure": "a calculated one from the Materials Project"}, "ground_state": {"method": "r²SCAN", "program": "dft", "energy_above_hull_meV_per_atom": 0, "magnetic_order": "none"}, "notes_on_the_results": {"notes": ["The conductivity isn't settled, since at 300 K the calculated widths of its phonons are on average 9.0% of their frequencies, and we trust this perturbation theory only up to 8%. Without four-phonon scattering, whose calculated rates are unsure once they are so high, the mean width would be 5.9%. The fitted force constants give no imaginary phonon.", "The solution itself came to 1.54 W/(m K), as a mean over directions. That and the figures below may be far off, and count as no values. In our tests, crystals that were too anharmonic mostly came out at 0.4 to 0.9 times their measured conductivities, but CuI at 4 times. The force constants were fitted to the forces in 98 randomly displaced supercells, with Born charges found by perturbation theory with r²SCAN.", "By direction, the solution came to 1.84 W/(m K) in the plane of a and b, and 0.94 along c.", "The heat capacity is 1.80 MJ/(m³ K). In displacements as large as classical thermal motion's, the cubic forces are 26% of the harmonic ones. The strongest bonds set that figure, which says little of a loosely held atom. Over all the modes, most of which carry little heat, the phonons' widths are on average 9.0% of their frequencies, and would be 5.9% without four-phonon scattering. Four-phonon collisions make 18% of the scattering of those that carry the heat.", "Half of the heat is carried by phonons below 95 cm⁻¹, and nine tenths below 269, in a spectrum that reaches 446. Half is carried by free paths of over 4.4 nm, in modes that hold 2.6% of the heat capacity. Half is carried by phonons that are faster than 2.4 km/s, and half by those that live longer than 1.2 ps. These medians follow whichever modes still carry the heat, so more scattering can raise them.", "By frequency, in steps of 50 cm⁻¹ from zero, the shares of the heat are 44, 7, 4, 10, 22, 8 and 3%, with 2% above 350. By branch, counted from the lowest at each wavevector, the first 6 carry 18, 14, 13, 1, 3 and 1%, and the other 15 together 50%.", "These are the 8 modes with the largest shares of the heat on this mesh of 1,690 wavevectors, each with its number of equivalent wavevectors, its frequency, speed and lifetime, and their joint share: branch 3 at q = (1/13, 0, 1/5), ×8, 26 cm⁻¹, 3.5 km/s, 19 ps, 3.5%; branch 3 at q = (1/13, 0, 0), ×4, 23 cm⁻¹, 3.7 km/s, 20 ps, 2.8%; branch 1 at q = (1/13, 0, 0), ×4, 9 cm⁻¹, 1.6 km/s, 78 ps, 2.0%; branch 1 at q = (0, 0, 1/5), ×2, 7 cm⁻¹, 1.5 km/s, 260 ps, 2.0%; branch 2 at q = (0, 0, 1/5), ×2, 7 cm⁻¹, 1.5 km/s, 260 ps, 2.0%; branch 2 at q = (1/13, 0, 1/5), ×8, 17 cm⁻¹, 2.4 km/s, 17 ps, 1.5%; branch 1 at q = (1/13, 0, 1/5), ×8, 13 cm⁻¹, 1.9 km/s, 26 ps, 1.4%; branch 2 at q = (1/13, 1/13, 1/5), ×8, 21 cm⁻¹, 2.2 km/s, 20 ps, 1.3%. The modes nearest Γ also stand for the longer waves that the mesh misses, so their shares, and those of the lowest frequencies, depend on the mesh. The four-phonon rates are sampled at random, so the lifetime and share of a mode that is scattered mostly that way can be far off.", "It would be 22% higher without four-phonon scattering, the same with one isotope of each element, and 1% lower by relaxation times, which treat every collision as resisting the flow. Tunnelling between modes gives 14% of it, or 0.21 W/(m K), which is left out of the shares of the heat above. Our own correction for the longest sound waves, which phono3py's mesh samples poorly, gives 7% of the conductivity. In grains of 100 nm, whose walls scatter every phonon, it is 1.33 W/(m K), or 86% as much. That includes 0.21 W/(m K) of tunnelling, which was calculated again with the walls' scattering added to the modes' widths. Of the heat in those grains, tunnelling aside, half is carried below 174 cm⁻¹ and nine tenths below 272, and the lowest three branches carry 36%. With tunnelling, the conductivity within such a grain is 1.64 W/(m K) along a, 1.64 along b and 0.69 along c. Tunnelling isn't calculated again for the mean values without four-phonon scattering and with one isotope of each element, but is held at 0.21 W/(m K).", "By the fitted force constants, the lowest optical mode at Γ is 54 cm⁻¹, moving the atoms mostly perpendicular to c, with 99% of its kinetic energy on Cs; and the lowest mode of the waves that double the cell, at the zone-boundary point q = (0, 0, 1), is 24 cm⁻¹, moving the atoms mostly perpendicular to c, with 67% of its kinetic energy on Cs, 21% on F (12% on F1) and 12% on Ca. Under 40 cm⁻¹ the fit can be off by tens of cm⁻¹, and can hide a weak instability. A mode can be low because its atoms are heavy, so these shares needn't show which atom is held most loosely.", "At 300 K its phonons are strongly damped. Heat then also shifts their frequencies, which is left out, and can change the value by a third or more.", "A separate calculation of its harmonic spectrum, by frozen waves, found no imaginary mode at its own wavevectors."]}, "run_times": {"this_property": ["Drawing of randomly displaced supercells: 1 s on 4 vCPUs (Intel Xeon).", "r²SCAN single point, 100 runs: from 6 s (21 atoms, 2×2×2 k-mesh) to 25 s (35 atoms, 2×2×2 k-mesh) on 4 vCPUs (AMD EPYC), summing to 22 min.", "r²SCAN single point, 2 runs (35 atoms, 12 k-points): 10 to 12 s each on 16 vCPUs (AMD EPYC).", "r²SCAN DFPT permittivity and Born charges with their ground state (7 atoms, 75 k-points, further k-points of its own for the field's response): 15 s on 4 vCPUs (AMD EPYC).", "phono3py and FourPhonon, phonon Boltzmann transport with three-phonon scattering and randomly sampled four-phonon processes, after a fit of force constants to given forces (7 atoms, 1,690 three-phonon q-points): 4.2 min on 16 vCPUs (Intel Xeon).", "Together these used 2.7 vCPU-hours."]}}